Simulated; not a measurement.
{"formula": "BiGaSe3", "space_group": "Ama2", "property": "piezoelectric response", "method": {"name": "r²SCAN+rVV10, from the Berry phases and stresses of strained cells, the Born charges and the vibrations at Γ, at 0 K, with the response to a field in r²SCAN", "program": "dft", "known_error": "In our tests of r²SCAN on three crystals like wurtzite, d₃₃ was 2 to 20% from the measured one, and a soft crystal's coefficients, or those whose electrons' and atoms' parts largely cancel, can be much further off."}, "notes": ["The coefficients are the independent ones of one domain, in Voigt's notation, with x along a and y in the plane of a and b. e is for a held strain, and d for a free crystal. Both change sign in the inverted crystal.", "The values leave out spin–orbit coupling.", "The remaining notes are on the crystal's structure and ground state.", "Without spin–orbit coupling, the gap in r²SCAN+rVV10 of a compound of Pb, Bi or Po can be far wider than the real one, as it is in PbTe and Bi₂Te₃.", "With spin–orbit coupling a gap in r²SCAN+rVV10 is usually too narrow, so it needn't be nearer the real one than the gap without."], "caution": "Some of these results are doubtful; see the notes after them.", "values": {"largest_longitudinal_e_C_per_m2": null, "largest_longitudinal_d_pC_per_N": null, "largest_shear_d_pC_per_N": null, "size_of_hydrostatic_d_pC_per_N": null, "largest_longitudinal_g_mV_m_per_N": null, "largest_thickness_coupling_k2_percent": null, "largest_shear_thickness_coupling_k2_percent": null, "largest_clamped_film_e31f_C_per_m2": null, "largest_harvesting_figure_GPa": null, "e_C_per_m2": null, "d_pC_per_N": null}, "structure": {"cell": {"a": 4.016, "b": 22.262, "c": 6.473}, "sites": [["Bi", "4b", 0.25, 0.162, 0], ["Ga", "4b", 0.25, 0.3841, 0.0516], ["Se", "4b", 0.25, 0.0681, 0.7096], ["Se", "4b", 0.25, 0.2865, 0.2119], ["Se", "4b", 0.25, 0.4114, 0.6987]], "relaxed_in": "r²SCAN+rVV10", "starting_structure": "a calculated one from the Alexandria database"}, "ground_state": {"method": "r²SCAN+rVV10", "program": "dft", "energy_above_hull_meV_per_atom": 35, "magnetic_order": "none"}, "notes_on_the_results": {"notes": ["No reliable coefficients were found. With the atoms free, the lowest eigenvalue of the elastic constants, which counts a shear's constant twice, is −17.6 GPa, and still −7.7 GPa with the vibrations and strains stiffened by their likely error, so in this method the structure is mechanically unstable. The lowest eigenvalue belongs to the strain ε₄, with x along a and y in the plane of a and b. What the strained cells gave in r²SCAN+rVV10 follows. Those numbers are for a cell that is held in this shape, and don't count as results. Elastic constants, with the atoms free and no field: C₁₁ = 71.3, C₁₂ = 14.6, C₁₃ = 17.9, C₂₂ = 29.0, C₂₃ = 12.9, C₃₃ = 45.8, C₄₄ = −8.8, C₅₅ = 23.9 and C₆₆ = −7.3 GPa. Piezoelectric stress coefficients, with x along a and y in the plane of a and b: e₁₅ = −0.48, e₂₄ = −0.05, e₃₁ = −0.16, e₃₂ = −0.31 and e₃₃ = 0.38 C/m².", "The lowest vibration at Γ, at 15 cm⁻¹, is too near zero to tell whether the crystal would distort."]}, "run_times": {"this_property": ["r²SCAN+rVV10 finite-difference Γ-point phonons with their ground state (10 atoms, 60 k-points): 8 s on one H100 GPU.", "r²SCAN DFPT permittivity and Born charges with their ground state (10 atoms, 60 k-points, further k-points of its own for the field's response): 2.3 min on 4 vCPUs (AMD EPYC).", "r²SCAN+rVV10 single point with Berry-phase polarisation (10 atoms, 200 k-points): 60 s on 4 vCPUs (Intel Xeon).", "r²SCAN+rVV10 single point with Berry-phase polarisation, 6 runs (10 atoms, 200 k-points): 22 to 40 s each on 16 vCPUs (Intel Xeon), summing to 2.5 min.", "Together these used 54 vCPU-minutes and 8 s of an H100."]}}